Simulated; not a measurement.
{"material": "amorphous In₂Ti₂O₇ on 4H-SiC", "family": "amorphous insulators on GaN and silicon carbide", "design": {"channel": "4H-SiC", "host": "Ti", "guest": "In", "share": 0.5, "nitrogen": 0}, "what": "one periodic stack of amorphous In₂Ti₂O₇ and 4H-SiC(0001), with two interfaces", "formula": "In18Ti18C120H24O75Si120", "method": "Quenched from the melt with the learned potential PET-MAD, and partly relaxed in r²SCAN with the channel's inner planes held. The barriers use this stack's line-up, HSE06 edges for the channel, and dielectric-dependent PBE0 edges for the vibrating glass. The channel is two mirrored halves, whose backs are capped with hydrogen and face each other across a gap.", "check_against_measurements": {"summary": "Barriers for holes were compared with 18 photoemission values from three groups, mostly of simple oxides on GaN. A change of insulator within one group's values was 0.63 eV off, against 1.03 eV for predicting no change, but among the metal oxides alone it was hardly better than predicting no change. Barriers for electrons failed the same check (1.6 eV off, no better than no change), and oxynitrides, the interface's own dipole and the other properties are unchecked.", "properties": {"barrier for holes": {"bar": "missed, with an error in a change of 0.63 eV, where 0.5 was allowed and predicting no change gives 1.03", "least_change_taken_as_resolved": "0.65 eV"}}, "failed": {"barrier for electrons": "an error in a change of 1.63 eV, against a bar of 0.50 and 1.60 for predicting no change"}}, "known_limit": "Against 12 measured cases on GaN and SiC, ten of this method's conduction edges were within about 0.8 eV, as often high as low. MgO's was about 3 eV too low, and that of an oxide of Al and Ti 1.5 eV too high. So a change in the barrier for electrons between insulators was no better than predicting none.", "caveats": ["By our own rule, a cell is partly crystallised if its cations' strongest Bragg peak is over half a perfect crystal's. Glassy ones have 0.15 to 0.4 of it, and some lie between.", "The hybrid's gaps of these glasses can miss those of real films by about 2 eV either way. Silica's is 9.9 eV against a measured 8.9 (Afanas'ev and Stesmans, 2000), and MgO's barriers on GaN are 2.3 eV for holes and 0.1 for electrons, against a measured 1.2 and 2.8 (Supardan and colleagues, 2019)."], "quench_ps": 14.1, "partly_crystallised": false, "strongest_bragg_peak_of_the_cations": 0.224, "barriers_ev": {"electrons": -0.892, "holes": 2.157}, "r2scan_gap_at_one_k_point_ev": 1.536, "largest_force_left_ev_angstrom": 0.07, "structure_from_learned_potential": {"lattice_angstrom": [[9.228, 5.328, 0.0], [-9.228, 5.328, 0.0], [0.0, 0.0, 43.827]], "sites_fractional": [["Si", 0.9963, 0.503, 0.6252], ["Si", 0.1631, 0.8318, 0.6257], ["Si", 0.9993, 0.005, 0.626], ["Si", 0.1643, 0.3344, 0.6259], ["Si", 0.329, 0.6655, 0.6252], ["Si", 0.3293, 0.1681, 0.6259], ["Si", 0.4975, 0.5043, 0.6248], ["Si", 0.668, 0.8337, 0.6253], ["Si", 0.4954, 0.9969, 0.6253], ["Si", 0.6626, 0.3345, 0.6246], ["Si", 0.8295, 0.6657, 0.6248], ["Si", 0.8289, 0.1733, 0.6248], ["C", 0.164, 0.6675, 0.6105], ["C", 0.3297, 0.9999, 0.6117], ["C", 0.1647, 0.1681, 0.6108], ["C", 0.33, 0.5008, 0.6107], ["C", 0.499, 0.8319, 0.6113], ["C", 0.4962, 0.3348, 0.6112], ["C", 0.6659, 0.6681, 0.6103], ["C", 0.832, 0.0047, 0.6116], ["C", 0.6603, 0.1663, 0.6107], ["C", 0.8298, 0.5001, 0.6102], ["C", 0.9978, 0.8351, 0.6119], ["C", 0.9979, 0.3366, 0.6113], ["Si", 0.1662, 0.6667, 0.5678], ["Si", 0.3324, 0.9999, 0.5683], ["Si", 0.1664, 0.1669, 0.568], ["Si", 0.3326, 0.5001, 0.5679], ["Si", 0.4999, 0.8329, 0.5681], ["Si", 0.4991, 0.3334, 0.5681], ["Si", 0.6665, 0.6669, 0.5676], ["Si", 0.8333, 0.001, 0.5682], ["Si", 0.6653, 0.1663, 0.5678], ["Si", 0.8327, 0.5, 0.5676], ["Si", 0.9999, 0.8338, 0.5683], ["Si", 0.9999, 0.334, 0.5681], ["C", 0.1667, 0.5, 0.5536], ["C", 0.3333, 0.8333, 0.5536], ["C", 0.1667, 1.0, 0.5536], ["C", 0.3333, 0.3333, 0.5536], ["C", 0.5, 0.6667, 0.5536], ["C", 0.5, 0.1667, 0.5536], ["C", 0.6667, 0.5, 0.5536], ["C", 0.8333, 0.8333, 0.5536], ["C", 0.6667, 1.0, 0.5536], ["C", 0.8333, 0.3333, 0.5536], ["C", 0.0, 0.6667, 0.5536], ["C", 0.0, 0.1667, 0.5536], ["Si", 0.1667, 0.5, 0.5104], ["Si", 0.3333, 0.8333, 0.5104], ["Si", 0.1667, 1.0, 0.5104], ["Si", 0.3333, 0.3333, 0.5104], ["Si", 0.5, 0.6667, 0.5104], ["Si", 0.5, 0.1667, 0.5104], ["Si", 0.6667, 0.5, 0.5104], ["Si", 0.8333, 0.8333, 0.5104], ["Si", 0.6667, 1.0, 0.5104], ["Si", 0.8333, 0.3333, 0.5104], ["Si", 0.0, 0.6667, 0.5104], ["Si", 0.0, 0.1667, 0.5104], ["C", 0.1667, 0.6667, 0.496], ["C", 0.3333, 0.0, 0.496], ["C", 0.1667, 0.1667, 0.496], ["C", 0.3333, 0.5, 0.496], ["C", 0.5, 0.8333, 0.496], ["C", 0.5, 0.3333, 0.496], ["C", 0.6667, 0.6667, 0.496], ["C", 0.8333, 0.0, 0.496], ["C", 0.6667, 0.1667, 0.496], ["C", 0.8333, 0.5, 0.496], ["C", 0.0, 0.8333, 0.496], ["C", 0.0, 0.3333, 0.496], ["Si", 0.1667, 0.6667, 0.4529], ["Si", 0.3333, 0.0, 0.4529], ["Si", 0.1667, 0.1667, 0.4529], ["Si", 0.3333, 0.5, 0.4529], ["Si", 0.5, 0.8333, 0.4529], ["Si", 0.5, 0.3333, 0.4529], ["Si", 0.6667, 0.6667, 0.4529], ["Si", 0.8333, 0.0, 0.4529], ["Si", 0.6667, 0.1667, 0.4529], ["Si", 0.8333, 0.5, 0.4529], ["Si", 0.0, 0.8333, 0.4529], ["Si", 0.0, 0.3333, 0.4529], ["C", 1.0, 0.5, 0.4387], ["C", 0.1667, 0.8333, 0.4387], ["C", 0.0, 0.0, 0.4387], ["C", 0.1667, 0.3333, 0.4387], ["C", 0.3333, 0.6667, 0.4387], ["C", 0.3333, 0.1667, 0.4387], ["C", 0.5, 0.5, 0.4387], ["C", 0.6667, 0.8333, 0.4387], ["C", 0.5, 1.0, 0.4387], ["C", 0.6667, 0.3333, 0.4387], ["C", 0.8333, 0.6667, 0.4387], ["C", 0.8333, 0.1667, 0.4387], ["Si", 1.0, 0.5, 0.3955], ["Si", 0.1667, 0.8333, 0.3955], ["Si", 0.0, 0.0, 0.3955], ["Si", 0.1667, 0.3333, 0.3955], ["Si", 0.3333, 0.6667, 0.3955], ["Si", 0.3333, 0.1667, 0.3955], ["Si", 0.5, 0.5, 0.3955], ["Si", 0.6667, 0.8333, 0.3955], ["Si", 0.5, 1.0, 0.3955], ["Si", 0.6667, 0.3333, 0.3955], ["Si", 0.8333, 0.6667, 0.3955], ["Si", 0.8333, 0.1667, 0.3955], ["C", 0.1667, 0.6667, 0.3811], ["C", 0.3333, 0.0, 0.3811], ["C", 0.1667, 0.1667, 0.3811], ["C", 0.3333, 0.5, 0.3811], ["C", 0.5, 0.8333, 0.3811], ["C", 0.5, 0.3333, 0.3811], ["C", 0.6667, 0.6667, 0.3811], ["C", 0.8333, 0.0, 0.3811], ["C", 0.6667, 0.1667, 0.3811], ["C", 0.8333, 0.5, 0.3811], ["C", 0.0, 0.8333, 0.3811], ["C", 0.0, 0.3333, 0.3811], ["H", 0.1667, 0.6667, 0.3567], ["H", 0.3333, 0.0, 0.3567], ["H", 0.1667, 0.1667, 0.3567], ["H", 0.3333, 0.5, 0.3567], ["H", 0.5, 0.8333, 0.3567], ["H", 0.5, 0.3333, 0.3567], ["H", 0.6667, 0.6667, 0.3567], ["H", 0.8333, 0.0, 0.3567], ["H", 0.6667, 0.1667, 0.3567], ["H", 0.8333, 0.5, 0.3567], ["H", 0.0, 0.8333, 0.3567], ["H", 0.0, 0.3333, 0.3567], ["Si", 0.0038, 0.504, 0.0015], ["Si", 0.1681, 0.8346, 0.0011], ["Si", 0.0014, 0.0027, 0.9998], ["Si", 0.1641, 0.335, 0.9993], ["Si", 0.3357, 0.6653, 0.0004], ["Si", 0.3365, 0.1696, 0.9982], ["Si", 0.5009, 0.4993, 0.9994], ["Si", 0.6685, 0.8385, 0.0], ["Si", 0.4994, 0.9998, 0.998], ["Si", 0.6662, 0.3352, 0.9984], ["Si", 0.8365, 0.6683, 0.9995], ["Si", 0.8367, 0.1741, 0.0006], ["C", 0.1703, 0.6694, 0.015], ["C", 0.3349, 0.0029, 0.0138], ["C", 0.1685, 0.1691, 0.0132], ["C", 0.3339, 0.4981, 0.0141], ["C", 0.5009, 0.8349, 0.0141], ["C", 0.5008, 0.3344, 0.0139], ["C", 0.6674, 0.6687, 0.0133], ["C", 0.8354, 0.0045, 0.014], ["C", 0.6663, 0.1683, 0.0131], ["C", 0.8339, 0.5006, 0.014], ["C", 0.0009, 0.8359, 0.0145], ["C", 0.0018, 0.3369, 0.0154], ["Si", 0.1675, 0.6672, 0.0577], ["Si", 0.3339, 0.0009, 0.0569], ["Si", 0.1673, 0.1672, 0.0568], ["Si", 0.3334, 0.4993, 0.0572], ["Si", 0.5001, 0.8338, 0.0572], ["Si", 0.4999, 0.3332, 0.057], ["Si", 0.6666, 0.6668, 0.0569], ["Si", 0.8337, 0.0007, 0.0573], ["Si", 0.6662, 0.1669, 0.0567], ["Si", 0.8329, 0.4997, 0.0572], ["Si", 0.0, 0.8339, 0.0574], ["Si", 0.0004, 0.3339, 0.0579], ["C", 0.1667, 0.5, 0.0717], ["C", 0.3333, 0.8333, 0.0717], ["C", 0.1667, 1.0, 0.0717], ["C", 0.3333, 0.3333, 0.0717], ["C", 0.5, 0.6667, 0.0717], ["C", 0.5, 0.1667, 0.0717], ["C", 0.6667, 0.5, 0.0717], ["C", 0.8333, 0.8333, 0.0717], ["C", 0.6667, 1.0, 0.0717], ["C", 0.8333, 0.3333, 0.0717], ["C", 0.0, 0.6667, 0.0717], ["C", 0.0, 0.1667, 0.0717], ["Si", 0.1667, 0.5, 0.1149], ["Si", 0.3333, 0.8333, 0.1149], ["Si", 0.1667, 1.0, 0.1149], ["Si", 0.3333, 0.3333, 0.1149], ["Si", 0.5, 0.6667, 0.1149], ["Si", 0.5, 0.1667, 0.1149], ["Si", 0.6667, 0.5, 0.1149], ["Si", 0.8333, 0.8333, 0.1149], ["Si", 0.6667, 1.0, 0.1149], ["Si", 0.8333, 0.3333, 0.1149], ["Si", 0.0, 0.6667, 0.1149], ["Si", 0.0, 0.1667, 0.1149], ["C", 0.1667, 0.6667, 0.1293], ["C", 0.3333, 0.0, 0.1293], ["C", 0.1667, 0.1667, 0.1293], ["C", 0.3333, 0.5, 0.1293], ["C", 0.5, 0.8333, 0.1293], ["C", 0.5, 0.3333, 0.1293], ["C", 0.6667, 0.6667, 0.1293], ["C", 0.8333, 0.0, 0.1293], ["C", 0.6667, 0.1667, 0.1293], ["C", 0.8333, 0.5, 0.1293], ["C", 0.0, 0.8333, 0.1293], ["C", 0.0, 0.3333, 0.1293], ["Si", 0.1667, 0.6667, 0.1724], ["Si", 0.3333, 0.0, 0.1724], ["Si", 0.1667, 0.1667, 0.1724], ["Si", 0.3333, 0.5, 0.1724], ["Si", 0.5, 0.8333, 0.1724], ["Si", 0.5, 0.3333, 0.1724], ["Si", 0.6667, 0.6667, 0.1724], ["Si", 0.8333, 0.0, 0.1724], ["Si", 0.6667, 0.1667, 0.1724], ["Si", 0.8333, 0.5, 0.1724], ["Si", 0.0, 0.8333, 0.1724], ["Si", 0.0, 0.3333, 0.1724], ["C", 1.0, 0.5, 0.1866], ["C", 0.1667, 0.8333, 0.1866], ["C", 0.0, 0.0, 0.1866], ["C", 0.1667, 0.3333, 0.1866], ["C", 0.3333, 0.6667, 0.1866], ["C", 0.3333, 0.1667, 0.1866], ["C", 0.5, 0.5, 0.1866], ["C", 0.6667, 0.8333, 0.1866], ["C", 0.5, 1.0, 0.1866], ["C", 0.6667, 0.3333, 0.1866], ["C", 0.8333, 0.6667, 0.1866], ["C", 0.8333, 0.1667, 0.1866], ["Si", 1.0, 0.5, 0.2298], ["Si", 0.1667, 0.8333, 0.2298], ["Si", 0.0, 0.0, 0.2298], ["Si", 0.1667, 0.3333, 0.2298], ["Si", 0.3333, 0.6667, 0.2298], ["Si", 0.3333, 0.1667, 0.2298], ["Si", 0.5, 0.5, 0.2298], ["Si", 0.6667, 0.8333, 0.2298], ["Si", 0.5, 1.0, 0.2298], ["Si", 0.6667, 0.3333, 0.2298], ["Si", 0.8333, 0.6667, 0.2298], ["Si", 0.8333, 0.1667, 0.2298], ["C", 0.1667, 0.6667, 0.2442], ["C", 0.3333, 0.0, 0.2442], ["C", 0.1667, 0.1667, 0.2442], ["C", 0.3333, 0.5, 0.2442], ["C", 0.5, 0.8333, 0.2442], ["C", 0.5, 0.3333, 0.2442], ["C", 0.6667, 0.6667, 0.2442], ["C", 0.8333, 0.0, 0.2442], ["C", 0.6667, 0.1667, 0.2442], ["C", 0.8333, 0.5, 0.2442], ["C", 0.0, 0.8333, 0.2442], ["C", 0.0, 0.3333, 0.2442], ["H", 0.1667, 0.6667, 0.2686], ["H", 0.3333, 0.0, 0.2686], ["H", 0.1667, 0.1667, 0.2686], ["H", 0.3333, 0.5, 0.2686], ["H", 0.5, 0.8333, 0.2686], ["H", 0.5, 0.3333, 0.2686], ["H", 0.6667, 0.6667, 0.2686], ["H", 0.8333, 0.0, 0.2686], ["H", 0.6667, 0.1667, 0.2686], ["H", 0.8333, 0.5, 0.2686], ["H", 0.0, 0.8333, 0.2686], ["H", 0.0, 0.3333, 0.2686], ["O", 0.3417, 0.1735, 0.9605], ["O", 0.8742, 0.1983, 0.9063], ["O", 0.0775, 0.0734, 0.8923], ["In", 0.4959, 0.3568, 0.6908], ["Ti", 0.7192, 0.7071, 0.6958], ["Ti", 0.1632, 0.1438, 0.6948], ["O", 0.717, 0.8555, 0.7194], ["O", 0.3156, 0.8664, 0.8244], ["In", 0.7904, 0.218, 0.8097], ["In", 0.7917, 0.4687, 0.8769], ["Ti", 0.9814, 0.6524, 0.6907], ["O", 0.6078, 0.5546, 0.7157], ["O", 0.4913, 0.6682, 0.9124], ["O", 0.8269, 0.0791, 0.7796], ["O", 0.5029, 0.5192, 0.6618], ["O", 0.758, 0.7864, 0.8455], ["O", 0.3695, 0.3241, 0.9074], ["O", 0.9846, 0.5136, 0.6623], ["O", 0.6665, 0.2792, 0.7775], ["Ti", 0.7645, 0.3032, 0.6965], ["In", 0.4225, 0.8218, 0.9316], ["O", 0.7006, 0.502, 0.8288], ["O", 0.8783, 0.4803, 0.7153], ["In", 0.5346, 0.2995, 0.8142], ["In", 0.6652, 0.8777, 0.7631], ["In", 0.2739, 0.4995, 0.6961], ["O", 0.6607, 0.3354, 0.662], ["O", 0.3393, 0.652, 0.9635], ["O", 0.202, 0.2947, 0.8524], ["O", 0.8547, 0.1921, 0.9632], ["O", 0.1358, 0.4136, 0.9065], ["O", 0.4894, 0.7065, 0.8343], ["Ti", 0.2637, 0.1823, 0.8792], ["Ti", 0.9832, 0.3599, 0.9336], ["In", 0.8193, 0.0301, 0.6895], ["O", 0.1659, 0.3325, 0.6627], ["O", 0.3086, 0.0469, 0.8975], ["O", 0.6066, 0.2677, 0.8963], ["Ti", 0.2571, 0.9909, 0.8087], ["O", 0.3755, 0.7303, 0.7171], ["In", 0.6069, 0.8017, 0.8751], ["O", 0.8428, 0.6677, 0.9626], ["O", 0.1623, 0.8285, 0.9638], ["O", 0.1609, 0.8158, 0.6638], ["O", 0.1278, 0.7192, 0.7202], ["O", 0.1243, 0.2345, 0.7884], ["O", 0.0809, 0.9732, 0.825], ["Ti", 0.9846, 0.0574, 0.8045], ["O", 0.447, 0.7446, 0.7771], ["O", 0.6884, 0.7154, 0.7846], ["O", 0.0023, 0.007, 0.9617], ["Ti", 0.5258, 0.1498, 0.7535], ["O", 0.6873, 0.8333, 0.6624], ["O", 0.3733, 0.9656, 0.7198], ["O", 0.2127, 0.7181, 0.9143], ["O", 0.3239, 0.1721, 0.6634], ["O", 0.0158, 0.5105, 0.9642], ["Ti", 0.2534, 0.3798, 0.8158], ["O", 0.5311, 0.9861, 0.7621], ["In", 0.1701, 0.999, 0.9357], ["O", 0.9432, 0.6501, 0.7703], ["O", 0.2084, 0.5185, 0.8216], ["O", 0.9564, 0.6719, 0.8564], ["Ti", 0.5464, 0.337, 0.9277], ["Ti", 0.0495, 0.6706, 0.9318], ["In", 0.0073, 0.293, 0.8682], ["O", 0.1977, 0.6626, 0.7758], ["O", 0.4955, 0.9929, 0.9612], ["O", 0.3536, 0.1534, 0.8428], ["Ti", 0.3402, 0.8151, 0.7504], ["Ti", 0.3403, 0.7102, 0.8119], ["O", 0.1492, 0.3412, 0.9618], ["O", 0.5853, 0.2544, 0.7162], ["O", 0.9071, 0.1253, 0.8347], ["O", 0.7836, 0.1789, 0.7204], ["In", 0.847, 0.028, 0.9346], ["O", 0.6661, 0.5164, 0.9085], ["O", 0.0109, 0.1465, 0.7135], ["O", 0.8299, 0.6616, 0.6624], ["O", 0.7891, 0.8602, 0.9039], ["O", 0.9601, 0.9403, 0.7697], ["O", 0.1502, 0.0058, 0.7198], ["O", 0.9498, 0.3926, 0.7791], ["O", 0.4789, 0.9745, 0.6625], ["In", 0.9262, 0.5777, 0.8144], ["O", 0.6028, 0.1576, 0.833], ["O", 0.6527, 0.3357, 0.9611], ["O", 0.0094, 0.8013, 0.9136], ["O", 0.0027, 0.0191, 0.6633], ["In", 0.3252, 0.477, 0.9324], ["O", 0.3184, 0.6664, 0.6626], ["Ti", 0.6265, 0.639, 0.8194], ["In", 0.4854, 0.0718, 0.8719], ["In", 0.6876, 0.6831, 0.9364], ["O", 0.2001, 0.8947, 0.7721], ["O", 0.4443, 0.4461, 0.8099], ["In", 0.9517, 0.8563, 0.872], ["O", 0.5394, 0.9355, 0.8923], ["O", 0.8971, 0.3913, 0.8437], ["O", 0.3864, 0.147, 0.782], ["O", 0.115, 0.4524, 0.729], ["O", 0.5038, 0.4947, 0.9611], ["O", 0.678, 0.8505, 0.9622], ["O", 0.8146, 0.1865, 0.662], ["In", 0.9831, 0.2484, 0.7495], ["Ti", 0.0372, 0.857, 0.7472], ["O", 0.304, 0.3237, 0.7116], ["Ti", 0.3347, 0.846, 0.6882], ["Ti", 0.0322, 0.5484, 0.7521], ["O", 0.9285, 0.4805, 0.9125], ["O", 0.9025, 0.7502, 0.7137]]}, "structure_after_r2scan": {"lattice_angstrom": [[9.228, 5.328, 0.0], [-9.228, 5.328, 0.0], [0.0, 0.0, 43.827]], "sites_fractional": [["Si", 0.9952, 0.4986, 0.6246], ["Si", 0.1632, 0.8294, 0.6252], ["Si", 0.0006, 0.0024, 0.6262], ["Si", 0.1635, 0.331, 0.626], ["Si", 0.3278, 0.6639, 0.6246], ["Si", 0.3296, 0.165, 0.6259], ["Si", 0.4948, 0.5002, 0.6253], ["Si", 0.6682, 0.8311, 0.6261], ["Si", 0.4941, 0.9942, 0.6253], ["Si", 0.6638, 0.3329, 0.6246], ["Si", 0.83, 0.6635, 0.6246], ["Si", 0.8289, 0.1695, 0.6248], ["C", 0.1628, 0.6648, 0.6103], ["C", 0.3295, 0.9978, 0.6115], ["C", 0.1652, 0.1659, 0.6109], ["C", 0.329, 0.4986, 0.6109], ["C", 0.4994, 0.8304, 0.6116], ["C", 0.4967, 0.3328, 0.6116], ["C", 0.6643, 0.6646, 0.6111], ["C", 0.8324, 0.0017, 0.612], ["C", 0.6604, 0.1639, 0.6111], ["C", 0.8299, 0.4983, 0.6101], ["C", 0.9977, 0.833, 0.6119], ["C", 0.9976, 0.3331, 0.6112], ["Si", 0.1658, 0.6661, 0.5676], ["Si", 0.3324, 0.9995, 0.5681], ["Si", 0.1664, 0.1665, 0.5681], ["Si", 0.3324, 0.4996, 0.5679], ["Si", 0.5003, 0.8327, 0.5682], ["Si", 0.4993, 0.3332, 0.5681], ["Si", 0.6661, 0.6661, 0.5679], ["Si", 0.8334, 0.0005, 0.5683], ["Si", 0.6652, 0.1659, 0.5679], ["Si", 0.8326, 0.4997, 0.5675], ["Si", 0.9999, 0.8335, 0.5682], ["Si", 0.9999, 0.3334, 0.568], ["C", 0.1667, 0.5, 0.5536], ["C", 0.3333, 0.8333, 0.5536], ["C", 0.1667, 1.0, 0.5536], ["C", 0.3333, 0.3333, 0.5536], ["C", 0.5, 0.6667, 0.5536], ["C", 0.5, 0.1667, 0.5536], ["C", 0.6667, 0.5, 0.5536], ["C", 0.8333, 0.8333, 0.5536], ["C", 0.6667, 1.0, 0.5536], ["C", 0.8333, 0.3333, 0.5536], ["C", 0.0, 0.6667, 0.5536], ["C", 0.0, 0.1667, 0.5536], ["Si", 0.1667, 0.5, 0.5104], ["Si", 0.3333, 0.8333, 0.5104], ["Si", 0.1667, 1.0, 0.5104], ["Si", 0.3333, 0.3333, 0.5104], ["Si", 0.5, 0.6667, 0.5104], ["Si", 0.5, 0.1667, 0.5104], ["Si", 0.6667, 0.5, 0.5104], ["Si", 0.8333, 0.8333, 0.5104], ["Si", 0.6667, 1.0, 0.5104], ["Si", 0.8333, 0.3333, 0.5104], ["Si", 0.0, 0.6667, 0.5104], ["Si", 0.0, 0.1667, 0.5104], ["C", 0.1667, 0.6667, 0.496], ["C", 0.3333, 0.0, 0.496], ["C", 0.1667, 0.1667, 0.496], ["C", 0.3333, 0.5, 0.496], ["C", 0.5, 0.8333, 0.496], ["C", 0.5, 0.3333, 0.496], ["C", 0.6667, 0.6667, 0.496], ["C", 0.8333, 0.0, 0.496], ["C", 0.6667, 0.1667, 0.496], ["C", 0.8333, 0.5, 0.496], ["C", 0.0, 0.8333, 0.496], ["C", 0.0, 0.3333, 0.496], ["Si", 0.1667, 0.6667, 0.4529], ["Si", 0.3333, 0.0, 0.4529], ["Si", 0.1667, 0.1667, 0.4529], ["Si", 0.3333, 0.5, 0.4529], ["Si", 0.5, 0.8333, 0.4529], ["Si", 0.5, 0.3333, 0.4529], ["Si", 0.6667, 0.6667, 0.4529], ["Si", 0.8333, 0.0, 0.4529], ["Si", 0.6667, 0.1667, 0.4529], ["Si", 0.8333, 0.5, 0.4529], ["Si", 0.0, 0.8333, 0.4529], ["Si", 0.0, 0.3333, 0.4529], ["C", 1.0, 0.5, 0.4387], ["C", 0.1667, 0.8333, 0.4387], ["C", 0.0, 0.0, 0.4387], ["C", 0.1667, 0.3333, 0.4387], ["C", 0.3333, 0.6667, 0.4387], ["C", 0.3333, 0.1667, 0.4387], ["C", 0.5, 0.5, 0.4387], ["C", 0.6667, 0.8333, 0.4387], ["C", 0.5, 1.0, 0.4387], ["C", 0.6667, 0.3333, 0.4387], ["C", 0.8333, 0.6667, 0.4387], ["C", 0.8333, 0.1667, 0.4387], ["Si", 1.0, 0.5, 0.3955], ["Si", 0.1667, 0.8333, 0.3955], ["Si", 0.0, 0.0, 0.3955], ["Si", 0.1667, 0.3333, 0.3955], ["Si", 0.3333, 0.6667, 0.3955], ["Si", 0.3333, 0.1667, 0.3955], ["Si", 0.5, 0.5, 0.3955], ["Si", 0.6667, 0.8333, 0.3955], ["Si", 0.5, 1.0, 0.3955], ["Si", 0.6667, 0.3333, 0.3955], ["Si", 0.8333, 0.6667, 0.3955], ["Si", 0.8333, 0.1667, 0.3955], ["C", 0.1667, 0.6667, 0.3811], ["C", 0.3333, 0.0, 0.3811], ["C", 0.1667, 0.1667, 0.3811], ["C", 0.3333, 0.5, 0.3811], ["C", 0.5, 0.8333, 0.3811], ["C", 0.5, 0.3333, 0.3811], ["C", 0.6667, 0.6667, 0.3811], ["C", 0.8333, 0.0, 0.3811], ["C", 0.6667, 0.1667, 0.3811], ["C", 0.8333, 0.5, 0.3811], ["C", 0.0, 0.8333, 0.3811], ["C", 0.0, 0.3333, 0.3811], ["H", 0.1667, 0.6667, 0.3567], ["H", 0.3333, 0.0, 0.3567], ["H", 0.1667, 0.1667, 0.3567], ["H", 0.3333, 0.5, 0.3567], ["H", 0.5, 0.8333, 0.3567], ["H", 0.5, 0.3333, 0.3567], ["H", 0.6667, 0.6667, 0.3567], ["H", 0.8333, 0.0, 0.3567], ["H", 0.6667, 0.1667, 0.3567], ["H", 0.8333, 0.5, 0.3567], ["H", 0.0, 0.8333, 0.3567], ["H", 0.0, 0.3333, 0.3567], ["Si", 0.0057, 0.5029, 0.0016], ["Si", 0.17, 0.8329, 0.0013], ["Si", 0.0034, 0.0012, 0.9997], ["Si", 0.1659, 0.3336, 0.9999], ["Si", 0.3376, 0.6636, 0.0006], ["Si", 0.337, 0.1678, 0.9988], ["Si", 0.504, 0.4985, 0.9998], ["Si", 0.6696, 0.8369, 0.0001], ["Si", 0.501, 0.9988, 0.9983], ["Si", 0.6679, 0.3339, 0.9989], ["Si", 0.8391, 0.6678, 0.9999], ["Si", 0.838, 0.1729, 0.0006], ["C", 0.1721, 0.668, 0.015], ["C", 0.3363, 0.0014, 0.0139], ["C", 0.1692, 0.1678, 0.0135], ["C", 0.3359, 0.4968, 0.0142], ["C", 0.5024, 0.8337, 0.0141], ["C", 0.5025, 0.3332, 0.014], ["C", 0.6697, 0.6683, 0.0134], ["C", 0.8367, 0.0031, 0.0137], ["C", 0.6678, 0.1671, 0.0132], ["C", 0.8357, 0.4997, 0.014], ["C", 0.0033, 0.8352, 0.0145], ["C", 0.0029, 0.3357, 0.0154], ["Si", 0.1678, 0.667, 0.0577], ["Si", 0.334, 0.0005, 0.057], ["Si", 0.1672, 0.1668, 0.057], ["Si", 0.3337, 0.4989, 0.0573], ["Si", 0.5003, 0.8335, 0.0572], ["Si", 0.5001, 0.333, 0.0571], ["Si", 0.6669, 0.6668, 0.057], ["Si", 0.8339, 0.0005, 0.0572], ["Si", 0.6665, 0.1667, 0.0568], ["Si", 0.8333, 0.4995, 0.0572], ["Si", 0.0005, 0.8339, 0.0574], ["Si", 0.0004, 0.3336, 0.0579], ["C", 0.1667, 0.5, 0.0717], ["C", 0.3333, 0.8333, 0.0717], ["C", 0.1667, 1.0, 0.0717], ["C", 0.3333, 0.3333, 0.0717], ["C", 0.5, 0.6667, 0.0717], ["C", 0.5, 0.1667, 0.0717], ["C", 0.6667, 0.5, 0.0717], ["C", 0.8333, 0.8333, 0.0717], ["C", 0.6667, 1.0, 0.0717], ["C", 0.8333, 0.3333, 0.0717], ["C", 0.0, 0.6667, 0.0717], ["C", 0.0, 0.1667, 0.0717], ["Si", 0.1667, 0.5, 0.1149], ["Si", 0.3333, 0.8333, 0.1149], ["Si", 0.1667, 1.0, 0.1149], ["Si", 0.3333, 0.3333, 0.1149], ["Si", 0.5, 0.6667, 0.1149], ["Si", 0.5, 0.1667, 0.1149], ["Si", 0.6667, 0.5, 0.1149], ["Si", 0.8333, 0.8333, 0.1149], ["Si", 0.6667, 1.0, 0.1149], ["Si", 0.8333, 0.3333, 0.1149], ["Si", 0.0, 0.6667, 0.1149], ["Si", 0.0, 0.1667, 0.1149], ["C", 0.1667, 0.6667, 0.1293], ["C", 0.3333, 0.0, 0.1293], ["C", 0.1667, 0.1667, 0.1293], ["C", 0.3333, 0.5, 0.1293], ["C", 0.5, 0.8333, 0.1293], ["C", 0.5, 0.3333, 0.1293], ["C", 0.6667, 0.6667, 0.1293], ["C", 0.8333, 0.0, 0.1293], ["C", 0.6667, 0.1667, 0.1293], ["C", 0.8333, 0.5, 0.1293], ["C", 0.0, 0.8333, 0.1293], ["C", 0.0, 0.3333, 0.1293], ["Si", 0.1667, 0.6667, 0.1724], ["Si", 0.3333, 0.0, 0.1724], ["Si", 0.1667, 0.1667, 0.1724], ["Si", 0.3333, 0.5, 0.1724], ["Si", 0.5, 0.8333, 0.1724], ["Si", 0.5, 0.3333, 0.1724], ["Si", 0.6667, 0.6667, 0.1724], ["Si", 0.8333, 0.0, 0.1724], ["Si", 0.6667, 0.1667, 0.1724], ["Si", 0.8333, 0.5, 0.1724], ["Si", 0.0, 0.8333, 0.1724], ["Si", 0.0, 0.3333, 0.1724], ["C", 1.0, 0.5, 0.1866], ["C", 0.1667, 0.8333, 0.1866], ["C", 0.0, 0.0, 0.1866], ["C", 0.1667, 0.3333, 0.1866], ["C", 0.3333, 0.6667, 0.1866], ["C", 0.3333, 0.1667, 0.1866], ["C", 0.5, 0.5, 0.1866], ["C", 0.6667, 0.8333, 0.1866], ["C", 0.5, 1.0, 0.1866], ["C", 0.6667, 0.3333, 0.1866], ["C", 0.8333, 0.6667, 0.1866], ["C", 0.8333, 0.1667, 0.1866], ["Si", 1.0, 0.5, 0.2298], ["Si", 0.1667, 0.8333, 0.2298], ["Si", 0.0, 0.0, 0.2298], ["Si", 0.1667, 0.3333, 0.2298], ["Si", 0.3333, 0.6667, 0.2298], ["Si", 0.3333, 0.1667, 0.2298], ["Si", 0.5, 0.5, 0.2298], ["Si", 0.6667, 0.8333, 0.2298], ["Si", 0.5, 1.0, 0.2298], ["Si", 0.6667, 0.3333, 0.2298], ["Si", 0.8333, 0.6667, 0.2298], ["Si", 0.8333, 0.1667, 0.2298], ["C", 0.1667, 0.6667, 0.2442], ["C", 0.3333, 0.0, 0.2442], ["C", 0.1667, 0.1667, 0.2442], ["C", 0.3333, 0.5, 0.2442], ["C", 0.5, 0.8333, 0.2442], ["C", 0.5, 0.3333, 0.2442], ["C", 0.6667, 0.6667, 0.2442], ["C", 0.8333, 0.0, 0.2442], ["C", 0.6667, 0.1667, 0.2442], ["C", 0.8333, 0.5, 0.2442], ["C", 0.0, 0.8333, 0.2442], ["C", 0.0, 0.3333, 0.2442], ["H", 0.1667, 0.6667, 0.2686], ["H", 0.3333, 0.0, 0.2686], ["H", 0.1667, 0.1667, 0.2686], ["H", 0.3333, 0.5, 0.2686], ["H", 0.5, 0.8333, 0.2686], ["H", 0.5, 0.3333, 0.2686], ["H", 0.6667, 0.6667, 0.2686], ["H", 0.8333, 0.0, 0.2686], ["H", 0.6667, 0.1667, 0.2686], ["H", 0.8333, 0.5, 0.2686], ["H", 0.0, 0.8333, 0.2686], ["H", 0.0, 0.3333, 0.2686], ["O", 0.3403, 0.1708, 0.9613], ["O", 0.8947, 0.1986, 0.9065], ["O", 0.1026, 0.0766, 0.8923], ["In", 0.5057, 0.3465, 0.6909], ["Ti", 0.732, 0.7056, 0.6961], ["Ti", 0.1717, 0.1322, 0.6955], ["O", 0.7356, 0.8533, 0.7202], ["O", 0.3445, 0.8577, 0.8249], ["In", 0.8222, 0.2188, 0.8111], ["In", 0.8183, 0.47, 0.876], ["Ti", 0.9892, 0.6486, 0.6893], ["O", 0.6198, 0.5491, 0.7149], ["O", 0.5047, 0.6625, 0.9123], ["O", 0.8653, 0.0913, 0.7811], ["O", 0.4894, 0.5052, 0.6628], ["O", 0.7754, 0.774, 0.8461], ["O", 0.3909, 0.3253, 0.9073], ["O", 0.9798, 0.5009, 0.6621], ["O", 0.7012, 0.2742, 0.7779], ["Ti", 0.7869, 0.3094, 0.6952], ["In", 0.4449, 0.8214, 0.9329], ["O", 0.7268, 0.4887, 0.8299], ["O", 0.898, 0.4807, 0.7158], ["In", 0.5625, 0.2858, 0.8136], ["In", 0.7264, 0.8766, 0.7662], ["In", 0.2992, 0.4931, 0.6932], ["O", 0.6673, 0.3358, 0.6623], ["O", 0.3461, 0.6493, 0.9637], ["O", 0.233, 0.3019, 0.8524], ["O", 0.8578, 0.1915, 0.963], ["O", 0.1532, 0.4139, 0.9071], ["O", 0.5062, 0.6858, 0.8353], ["Ti", 0.2889, 0.1804, 0.8793], ["Ti", 0.9974, 0.3582, 0.9345], ["In", 0.8307, 0.0281, 0.6897], ["O", 0.1644, 0.3259, 0.663], ["O", 0.3328, 0.049, 0.8986], ["O", 0.6329, 0.2716, 0.8955], ["Ti", 0.2848, 0.984, 0.8105], ["O", 0.4085, 0.7178, 0.7133], ["In", 0.6227, 0.7927, 0.8752], ["O", 0.8486, 0.6687, 0.9631], ["O", 0.1673, 0.8255, 0.9639], ["O", 0.1618, 0.8116, 0.6634], ["O", 0.1452, 0.7122, 0.7161], ["O", 0.1597, 0.2323, 0.7887], ["O", 0.1064, 0.9786, 0.8283], ["Ti", 0.0183, 0.0618, 0.8059], ["O", 0.5007, 0.7476, 0.7788], ["O", 0.7159, 0.6905, 0.7854], ["O", 0.0052, 0.0041, 0.9616], ["Ti", 0.5687, 0.1408, 0.7524], ["O", 0.6903, 0.83, 0.6633], ["O", 0.3958, 0.9461, 0.723], ["O", 0.2354, 0.7212, 0.914], ["O", 0.3267, 0.1652, 0.6635], ["O", 0.0228, 0.5093, 0.9642], ["Ti", 0.2854, 0.3798, 0.8152], ["O", 0.5929, 0.9861, 0.7584], ["In", 0.1781, 0.9988, 0.936], ["O", 0.9723, 0.6473, 0.7688], ["O", 0.2351, 0.5173, 0.8162], ["O", 0.9837, 0.672, 0.8547], ["Ti", 0.5678, 0.3404, 0.9264], ["Ti", 0.0722, 0.6728, 0.9312], ["In", 0.0353, 0.2879, 0.8694], ["O", 0.2495, 0.6868, 0.7712], ["O", 0.5004, 0.993, 0.9614], ["O", 0.3813, 0.1493, 0.843], ["Ti", 0.4105, 0.8096, 0.7475], ["Ti", 0.3738, 0.7083, 0.8106], ["O", 0.1537, 0.3399, 0.9622], ["O", 0.6041, 0.2498, 0.7163], ["O", 0.9366, 0.1194, 0.8364], ["O", 0.8097, 0.1903, 0.7204], ["In", 0.8476, 0.0238, 0.9349], ["O", 0.6875, 0.5175, 0.9081], ["O", 0.0202, 0.1312, 0.7157], ["O", 0.8339, 0.659, 0.6625], ["O", 0.806, 0.8593, 0.904], ["O", 0.9618, 0.9281, 0.7716], ["O", 0.1676, 0.9968, 0.721], ["O", 0.9885, 0.4098, 0.7792], ["O", 0.4716, 0.9688, 0.6628], ["In", 0.9552, 0.5709, 0.8132], ["O", 0.6307, 0.1467, 0.834], ["O", 0.6598, 0.3346, 0.9614], ["O", 0.0279, 0.8003, 0.9126], ["O", 0.0077, 0.0136, 0.6638], ["In", 0.3372, 0.473, 0.9332], ["O", 0.314, 0.663, 0.6621], ["Ti", 0.6506, 0.6223, 0.8204], ["In", 0.5127, 0.0713, 0.8734], ["In", 0.6981, 0.681, 0.9363], ["O", 0.1872, 0.892, 0.7781], ["O", 0.4726, 0.4311, 0.8093], ["In", 0.9733, 0.8559, 0.8711], ["O", 0.5676, 0.9352, 0.8938], ["O", 0.9288, 0.3885, 0.8442], ["O", 0.4242, 0.1202, 0.7821], ["O", 0.1444, 0.4537, 0.7282], ["O", 0.5122, 0.4947, 0.9615], ["O", 0.677, 0.8467, 0.9618], ["O", 0.818, 0.1803, 0.6623], ["In", 0.0066, 0.2548, 0.7493], ["Ti", 0.0486, 0.852, 0.7483], ["O", 0.3129, 0.3098, 0.712], ["Ti", 0.3342, 0.8315, 0.6878], ["Ti", 0.0718, 0.5604, 0.7496], ["O", 0.9489, 0.4827, 0.9124], ["O", 0.9145, 0.744, 0.7145]]}, "definitions": "The barrier for holes is the channel's valence edge less the insulator's, and that for electrons is the insulator's conduction edge less the channel's. By our own rule, the glass's valence edge passes over one filled level for every 20 anions, which in oxides usually puts it 0.2 to 0.7 eV under the highest, and with nitrogen can put it further. Its conduction edge passes over up to as many empty levels that are spread over fewer than ten atoms.", "run_times": ["r²SCAN and HSE06 on the channel's crystal (8 atoms): 8 s on 16 vCPUs (Intel Xeon).", "melt, quench and vibrations of the glass with PET-MAD, 6 runs (110 atoms): 2,303 to 4,123 s each on 4 vCPUs (AMD EPYC).", "r²SCAN relaxation of the glass in the DFT code, 6 runs (110 atoms): 194 to 642 s each on 16 vCPUs (AMD EPYC).", "levels of the glass in the DFT code, once with HSE06 and twice with dielectric-dependent PBE0, 6 runs (110 atoms): 297 to 494 s each on 16 vCPUs (AMD EPYC).", "melt and quench of the insulator on the channel with PET-MAD, 10 runs (279 atoms): 996 to 2,407 s each on 16 vCPUs (AMD EPYC, Intel Xeon).", "r²SCAN relaxation of the stack in the DFT code, 10 runs (375 atoms): 235 to 937 s each on 16 vCPUs (Intel Xeon)."]}